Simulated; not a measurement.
{"fragment": "Ni(CH3CH(CH3)NC(CH3)NC(CH3)CH3)(iPr-amd)", "formula": "NiC16H33N4", "abbreviations": {"iPr-amd": "N,N'-diisopropylacetamidinate, C8H17N2"}, "face": "NiAl(110)", "about": "Part of a network of reactions for the thermal atomic layer deposition of NiAl on itself. The slab was cut from the crystal at rev-vdW-DF2's lattice (a = 2.881 Å), and is 6.2 Å thick, with its lowest 50% of atoms held and Al and Ni outermost. In rev-vdW-DF2 it had the lowest surface energy of 8 endings of 5 low-index faces that aren't polar, each in its smallest cell, at chemical potentials midway between those of the film's equilibria with its two neighbouring solids. In rev-vdW-DF2's tests of this slab with Cl, CO and an adatom, a finer k-mesh than the energies' moved an energy of adsorption by up to 0.02 eV (1.2%), a wider cell (where the site was the same) by 0.01 eV (1.1%), and more held layers by 0.04 eV (2.9%), where the percentages are of those energies' mean size.", "method": "Plane-wave PAW DFT. rev-vdW-DF2 made the structures and vibrations, from starts that learned potentials proposed, and r²SCAN+rVV10, optB88-vdW and RPBE are single points on those structures. optB88-vdW is close kin to rev-vdW-DF2, so their agreement shows little, and RPBE has no dispersion, so it binds large fragments too weakly. A star marks what is adsorbed. Each fragment is alone in its cell on a clean face, where a film that grows is crowded and rough. Energies are electronic, with no zero-point energy unless they say so. The slab is Al56Ni56, with its lowest 56 atoms held, in a cell of 1.64 nm² by 25 Å, with a dipole correction. Its k-mesh is 2×2 shifted for structures and 3×3 for energies, which are extrapolated from a Gaussian smearing of 0.2 eV. Each energy had a search for lower electronic states. rev-vdW-DF2's also tested for a magnet, and the other methods have spin only where it found one. Free molecules and solids were relaxed in rev-vdW-DF2 too, in cells and meshes of their own, and each method has one cutoff for them and the slab. Atoms count as bonded within 1.22 times the sum of their covalent radii plus 0.1 Å, and hollows of different stacking aren't told apart. Wavenumbers are with the slab held still, so by the reduced mass the stretch of a bond to one of its atoms is too low, by up to about half where that atom is much the lighter.", "search": "The learned potential PET-MAD relaxed 112 starts, which were made by docking it at random sites. It then tried 96 changes to the lowest. Another learned potential relaxed 144 more starts. DFT relaxed 4 of the proposed structures.", "known_errors": ["Against 9 binding energies of H, O and small molecules on Ru, Rh and Ir, derived from measurements, the mean absolute error was 0.33 eV (29% of the mean size) in rev-vdW-DF2, 0.49 (43%) in r²SCAN+rVV10, 0.33 (29%) in optB88-vdW and 0.29 (25%) in RPBE. In rev-vdW-DF2, all of them were too strong. RPBE's error is mostly that of NH₃ and two alkanes, which it binds too weakly or not at all. In rev-vdW-DF2, 7 differences between them of over 0.2 eV (0.61 on average) were 25% off, and 100% had the right sign. So rev-vdW-DF2 missed our pass mark (0.2 eV and 25%, with differences under 50% off and 85% right in sign). Trends between faces are barely tested. No measured case had a halogen, a precursor or a large ligand, or was on Mo or a compound.", "In all 26 whole reactions that were checked against tabulated enthalpies (of metal halides, carbonyls and RuO₄), all four methods put the way from the gaseous precursor to the film too far uphill, by a mean 1.6 to 1.9 eV a molecule (47% to 57% of the mean size). Their spread doesn't show this error, and how it's shared among the steps is unknown.", "A random 75 early fragments were searched again, about three times as hard and from another seed. In rev-vdW-DF2 that found a state over 0.1 eV lower (3% of a mean formation energy) in 6 of them, by at most 0.8 eV. The larger ones among them had had about 50 to 65 starts on PET-MAD, where later ones have 112."], "first_starts_that_became_something_else_on_PET-MAD": {"Ni(CH3C(CH3)N)(iPr-amd)* + CH3CH(CH3)NCCH3*": 1, "Ni(CH3CH(CH3)NCCH3)(CH3C(CH3)N)(iPr-amd)*": 1, "Ni(iPr-amd)* + CH3CH(CH3)NC(CH3)NC(CH3)CH3*": 1}, "formation_energy_eV": {"reaction": "Ni(solid) + 16 CH4(g) + 4 NH3(g) → Ni(CH3CH(CH3)NC(CH3)NC(CH3)CH3)(iPr-amd)* + 21.5 H2(g)", "rev-vdW-DF2": 12.59, "r²SCAN+rVV10": 14.37, "optB88-vdW": 12.09, "RPBE": 19.8, "range": "7.71 eV, 52% of their mean size (2.28 eV without RPBE)", "signs": "agree"}, "in_rev-vdW-DF2": {"bonded": "Ni to 2 Al and 2 Ni; C to 1 Al; N to 1 Ni (×2); N to 1 Al (×2)", "bonds_to_the_slab_Å": {"Ni1–Ni(s)": [2.34, 2.34], "Ni1–Al(s)": [2.49, 2.63], "C6–Al(s)": [2.1], "N11–Ni(s)": [2.0], "N17–Al(s)": [1.98], "N33–Al(s)": [1.99], "N44–Ni(s)": [2.08]}, "own_bonds_Å": {"C2–C6": 1.53, "C6–C7": 1.53, "Ni1–N11": 1.93, "C6–N11": 1.53, "N11–C12": 1.4, "C12–C13": 1.51, "C12–N17": 1.32, "N17–C18": 1.49, "C18–C20": 1.53, "C18–C24": 1.53, "C28–C32": 1.52, "C32–N33": 1.31, "N33–C34": 1.49, "C34–C36": 1.53, "C34–C40": 1.53, "Ni1–N44": 1.93, "C32–N44": 1.4, "N44–C45": 1.52, "C45–C47": 1.52, "C45–C51": 1.53}, "bader_charge_e": -2.09, "bader_charges_e": {"Ni1": -0.07, "C2": 0.01, "C6": -0.23, "C7": -0.01, "N11": -1.02, "C12": 0.94, "C13": 0.02, "N17": -1.34, "C18": 0.31, "C20": 0.01, "C24": 0.02, "C28": 0.02, "C32": 0.95, "N33": -1.33, "C34": 0.3, "C36": 0.02, "C40": 0.01, "N44": -1.0, "C45": 0.3, "C47": -0.0, "C51": 0.01}, "work_function_eV": {"clean": 4.87, "with_it": 3.35}, "d_band_centre_of_the_bonded_atoms_when_clean_eV": -1.54, "largest_move_of_a_slab_atom_Å": 0.55, "poses_and_their_eV_above_it_on_the_structures_mesh": [["Ni to 2 Al and 2 Ni; C to 1 Al; N to 1 Ni (×2); N to 1 Al (×2)", 0.0], ["Ni to 2 Al and 2 Ni; N to 1 Al (×2); N to 1 Ni", 0.32]], "structure_Å": "Ni1 0.00 0.00 1.53; C2 -2.69 1.05 2.95; H3 -2.45 0.89 4.02; H4 -3.62 1.65 2.90; H5 -1.89 1.68 2.51; C6 -2.90 -0.25 2.18; C7 -3.95 -1.10 2.89; H8 -4.01 -2.12 2.48; H9 -3.79 -1.16 3.99; H10 -4.94 -0.64 2.75; N11 -1.61 -1.01 1.86; C12 -1.31 -2.10 2.68; C13 -1.31 -1.86 4.17; H14 -2.15 -2.37 4.67; H15 -1.37 -0.79 4.39; H16 -0.38 -2.25 4.61; N17 -1.04 -3.27 2.14; C18 -0.72 -4.50 2.90; H19 -0.73 -5.27 2.10; C20 0.70 -4.53 3.47; H21 0.92 -5.56 3.82; H22 1.43 -4.28 2.68; H23 0.84 -3.85 4.32; C24 -1.80 -4.94 3.89; H25 -1.68 -6.02 4.08; H26 -2.80 -4.79 3.47; H27 -1.73 -4.43 4.86; C28 0.70 2.19 4.31; H29 1.57 2.29 4.98; H30 0.19 1.25 4.56; H31 0.02 3.01 4.52; C32 1.10 2.19 2.85; N33 1.08 3.31 2.15; C34 0.86 4.65 2.76; H35 1.01 5.32 1.89; C36 1.94 5.04 3.76; H37 2.94 4.83 3.34; H38 1.88 6.13 3.94; H39 1.85 4.53 4.73; C40 -0.57 4.96 3.24; H41 -0.74 6.04 3.15; H42 -0.75 4.69 4.29; H43 -1.31 4.45 2.61; N44 1.49 0.98 2.26; C45 2.34 0.21 3.25; H46 1.82 0.28 4.22; C47 2.47 -1.28 3.00; H48 1.49 -1.75 2.82; H49 3.12 -1.52 2.14; H50 2.92 -1.76 3.88; C51 3.71 0.87 3.42; H52 4.26 0.40 4.26; H53 3.63 1.95 3.62; H54 4.32 0.75 2.51; Al(s) -1.00 1.62 -0.07; Al(s) 1.28 -1.66 -0.06; Ni(s) 1.68 0.92 0.19; Ni(s) -1.27 -1.09 -0.11; Al(s) -3.50 0.03 0.19; Al(s) -1.04 -3.48 0.17; Al(s) 1.35 3.36 0.18"}, "doubts": ["Some of these results are doubtful; see the notes after them."], "notes_on_the_results": {"doubts": ["In DFT 2 of its 4 starts didn't stay whole, and the lowest of those became Ni(CH3CH(CH3)NC(CH3)NC(CH3)CH3)* + iPr-amd*, so this minimum may be a high and short-lived one, whose energy is no guide to how strongly the face binds it."]}, "run_times": ["a search for a fragment's poses with the learned potential PET-MAD (166 atoms): 2,721 s on 16 vCPUs (AMD EPYC).", "relaxations with a learned potential, and not DFT (166 atoms): 25 s on one shared H100.", "rev-vdW-DF2 relaxation of a slab, 5 runs (112 to 166 atoms): 39 to 975 s each on 16 vCPUs (AMD EPYC).", "rev-vdW-DF2 single point on a slab, with a search for lower electronic states, 3 runs (112 to 166 atoms): 30 to 554 s each on 16 vCPUs (AMD EPYC).", "r²SCAN+rVV10 single point on a slab, with a search for lower electronic states, 2 runs (112 to 166 atoms): 181 to 527 s each on 16 vCPUs (AMD EPYC).", "optB88-vdW single point on a slab, with a search for lower electronic states, 2 runs (112 to 166 atoms): 49 to 121 s each on 16 vCPUs (AMD EPYC).", "RPBE single point on a slab, with a search for lower electronic states, 2 runs (112 to 166 atoms): 39 to 90 s each on 16 vCPUs (AMD EPYC).", "rev-vdW-DF2 force constants of an adsorbate by finite differences in the DFT code, 9 runs (166 atoms): 1,104 to 3,327 s each on 16 vCPUs (AMD EPYC, Intel Xeon)."]}